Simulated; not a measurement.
{"formula": "Sr2VN3", "space_group": "C2/c", "property": "point defect", "of": {"defect": "Ni on V's site"}, "method": {"name": "HSE06 supercell at one k-point, with the atoms held where r²SCAN left them after a search in PBEsol, and corrected for its size", "program": "VASP 6.6.1, with our DFT code for the band gap and the permittivities, and pydefect 0.10.1 for the correction", "known_error": "Twelve levels of V to Ni in five semiconductors, none an oxide or halide, lay 0.2 eV too near the valence band on average and up to 0.75."}, "notes": ["Charges from +3 to −3 were calculated, in a supercell of 72 atoms whose images lie 10.2 Å apart. There, at one mean-value k-point, away from Γ, VASP relaxed 36 defect structures with PBEsol, and then, with r²SCAN, the best at each charge that the defect held. A relaxation stops, often at its first step in the second functional, once it is predicted to gain under 4 meV more in the first or 8 meV in the second, and that gain is counted. One that runs out of steps may have up to 50 meV left. The size correction (after Kumagai and Oba) uses a static permittivity of 15 to 25 by axis.", "Only the nearest neighbours are listed, so longer bonds may be left out.", "The remaining notes are on the crystal's structure and ground state.", "The gap in r²SCAN is typically 20 to 30% too narrow, by our tests."], "caution": "Some of these results are doubtful; see the notes after them.", "structure": {"cell": {"a": 5.703, "b": 10.987, "c": 12.296, "beta": 90.75}, "sites": [["Sr", "8f", 0.2456, 0.1109, 0.4228], ["Sr", "8f", 0.2464, 0.1973, 0.8539], ["V", "8f", 0.2449, 0.4978, 0.3359], ["N", "4e", 0, 0.0237, 0.25], ["N", "4e", 0, 0.5516, 0.25], ["N", "8f", 0.2239, 0.3399, 0.3666], ["N", "8f", 0.2394, 0.0894, 0.0467]], "relaxed_in": "r²SCAN", "starting_structure": "a calculated one from the Materials Project"}, "values": {"host_band_gap_eV": 2.54, "stable_charges": [2, 1, -2, -3], "transition_levels": [{"charges": "+2/+1", "above_valence_band_eV": 0.72, "below_conduction_band_eV": 1.81}, {"charges": "+1/-2", "above_valence_band_eV": 1.47, "below_conduction_band_eV": 1.06}, {"charges": "-2/-3", "above_valence_band_eV": 2.34, "below_conduction_band_eV": 0.19}]}, "ground_state": {"method": "r²SCAN", "program": "our DFT code", "energy_above_hull_meV_per_atom": 0, "magnetic_order": "none"}, "notes_on_the_results": {"notes": ["VASP then ran HSE06 on eight of the defect's structures and on the perfect cell, with the atoms held. Those are the states that were stable in r²SCAN or might become so, with any other spin that lay lowest in PBEsol but that neither of the two could hold, and the hybrid hasn't tested any other charge. The valence-band top is the perfect cell's highest level, moved by r²SCAN's step from its k-point to the true top, and the gap of 2.5 eV is HSE06's by our DFT code.", "As the Fermi level rises through the gap, the defect's charge goes from +2 to +1, then −2, then −3. (+2/+1) lies 0.72 eV above the valence-band top and 1.81 eV below the conduction-band bottom. (+1/−2) lies 1.47 eV above the valence-band top and 1.06 eV below the conduction-band bottom. It takes more than one electron at once (negative U), and there the charge 0 lies 0.39 eV higher and −1 lies 0.13 eV higher. (−2/−3) lies 2.34 eV above the valence-band top and 0.19 eV below the conduction-band bottom.", "Counting from the valence-band top, the study from r²SCAN's energies, in the same gap, has (+2/+1) at 0.63 eV; (+1/−1) at 1.50 eV; (−1/−2) at 1.57 eV.", "At a charge of −3, with two unpaired electrons and 80% of the atoms' spin on one Ni, it has 4 N at 1.93 to 2.00 Å, where V had 4 N at 1.76 to 1.84 Å. At a charge of −2, with three unpaired electrons and 64% of the atoms' spin on one Ni, it has 4 N at 1.88 to 1.94 Å, where V had 4 N at 1.76 to 1.84 Å. At a charge of +1, it has 3 N at 1.68 to 1.82 Å, where V had 4 N at 1.76 to 1.84 Å (of which 1 N is now 2.64 Å away), and lies 0.5 Å off the site, and one N atom has moved 2.3 Å off its site, and two N have formed a bond of 1.23 Å. At a charge of +2, with one unpaired electron and 52% of the atoms' spin on one Ni, it has 3 N at 1.73 to 1.82 Å, where V had 4 N at 1.76 to 1.84 Å (of which 1 N is now 2.66 Å away), and lies 0.5 Å off the site, and one N atom has moved 2.3 Å off its site, and two N have formed a bond of 1.19 Å.", "At a charge of +2, HSE06 leaves a force of 1.4 eV/Å, net of any in the perfect cell, on an atom, so that state might gain up to some tenths of an eV by relaxing.", "Where Ni has a partly filled d or f shell, its levels are less sure, since its structures and spins come from semilocal functionals, and a hybrid too can misplace such a shell. At a charge of −3 a state with four unpaired electrons lay lowest in PBEsol, but had some of its charge in a band. So the one that was kept, with two unpaired electrons, may be an excited state, and that charge more stable than it seems. That near the conduction-band bottom, and at so high a charge, (−2/−3) may not lie in the gap at all, given the error of the correction for the cell's size.", "These further numbers aren't settled. Another state at a charge of −3 isn't counted, since a carrier is held only weakly or loosely, and a distortion that wasn't calculated might trap it. If it is counted, then by HSE06's own states, at +2, +1, 0, −1, −2 and −3, the uncounted state at a charge of −3 misses being stable by 0.23 eV. The energy of so spread an electron depends on the cell. At its one k-point, the perfect crystal's lowest empty level lies 0.05 eV above the conduction-band bottom, and the electron gains up to 0.11 eV by exchange with itself.", "In r²SCAN another spin lay about as low at a charge of −1. The hybrid may not have been run with that spin, so such a charge may be more stable than it seems here.", "HSE06 often makes so wide a gap too narrow, by a few tenths of an eV or, in the widest, by over 2 eV, so levels may lie further from one edge or both than is given, and one just inside the true gap may be missed."]}, "run_times": {"this_property": ["Our DFT code, r²SCAN single point (24 atoms, 30 k-points): 16 s on 4 vCPUs (AMD EPYC).", "Our DFT code, HSE06 single point with band energies (24 atoms, 30 k-points, bands at 5 k-points): 4.6 min on 16 vCPUs (AMD EPYC).", "Our DFT code, r²SCAN single point with band energies (24 atoms, 75 k-points, bands at 4 k-points): 12 s on 16 vCPUs (AMD EPYC).", "Our DFT code, r²SCAN DFPT Γ-point phonons, permittivity and Born charges with their ground state (24 atoms, 48 k-points, further k-points of its own for the field's response): 99 s on 16 vCPUs (AMD EPYC).", "pydefect, finite-size charge corrections, 50 runs: 2 to 4 s each on 4 vCPUs, summing to 2.0 min.", "Its runs, timed or not, include those on the perfect crystal, and the semilocal search for the defect's structures."]}}